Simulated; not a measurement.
{"series": "Wet etching of SiH(SiH₃)₂–H, with 2 further water molecules", "what_changes": "the etchant", "about": "These values are gathered from the members' own records, and the series may have further members that aren't given here. A pair of members is compared in the methods that have both. The methods disagree on it if two put it in opposite orders, each by more than any stated margin, and it's otherwise too close to tell if one is within that margin. Signs are counted likewise. A percentage is null where the mean size is within the margin. Agreement between methods doesn't show that they're right.", "quantities": [{"quantity": "the free-energy barrier at 25 °C, in kJ/mol, as the largest rise from the separate reactants, their complex or an intermediate", "methods_and_checks": ["Each cluster is a free molecule, whose name gives the bond that breaks after a dash, or as atoms 1 and 2 of its SMILES, and one step's rate isn't a film's etch rate. The functionals' values are def2-TZVPD single points by PySCF 2.15.1, in SMD water unless another continuum is named, on B3LYP-D4's structures, which a learned potential proposed, and with B3LYP-D4's vibrations. Any CCSD(T) is Psi4 1.11's DLPNO, with MP2's correction to the basis limit and ωB97M-V's solvation. The separate reactants are the cluster alone, and the etchant with its waters, each at 1 mol/L but for water, which is pure. Every method's barrier is along the path whose top is the lowest found by ωB97M-V, though it may start from a minimum beside that path, and every method's highest free energy is on that same path, which needn't be the lowest by the other methods. These calculations missed their check against measurements. ωB97M-V's barriers are 13 kJ/mol (17%) off on average for molecules in water, and order 49 of 53 clearly different pairs rightly, but its differences are about as far off as the measured ones are large. Against films' etch rates it's 27 kJ/mol (30%) off for Si, Ge and their compounds, and 44 (54%) too low for metals' oxides. It orders only 24 of 35 clear pairs of films rightly, and wrongly makes nitride faster than silica in dilute HF, and Ge slower than Si in H₂O₂.", {"for": ["OH⁻"], "about": "Water's own path also runs in such a bath, so a barrier above water's doesn't mean that this etchant slows the step."}, {"for": ["H₂O₂, as an oxidant", "HO₂⁻, as an oxidant"], "about": "In our oxidations by peroxides, ωB97M-V is on average 14 kJ/mol (about 12% of the barrier) above CCSD(T) at 100 highest saddles whose O–O is over 1.7 Å, by up to 49, but on average level with it at 292 shorter ones. So a barrier with a long O–O is probably too high, and its choice between two mechanisms with unlike O–O lengths is unreliable."}, {"for": ["H₂O₂, as an oxidant", "HO₂⁻, as an oxidant"], "about": "The products' complex is the lowest oxidised form that was found, which may lie further steps beyond the last saddle."}], "members": [{"member": "water", "note": "Direct.", "ωB97M-V": 145.8, "PBE0-D3(BJ)": 130.4, "r²SCAN-D4": 119.9, "LC-ωPBE-D3(BJ)": 148.6, "CCSD(T)": 159.7, "ωB97M-V in C-PCM": 151.7}, {"member": "OH⁻", "note": "Associative. Its record lists a doubt.", "ωB97M-V": 52.6, "PBE0-D3(BJ)": 50.0, "r²SCAN-D4": 47.4, "LC-ωPBE-D3(BJ)": 58.3, "CCSD(T)": 63.3, "ωB97M-V in C-PCM": 44.5}, {"member": "HF", "note": "Associative.", "ωB97M-V": 114.8, "PBE0-D3(BJ)": 115.5, "r²SCAN-D4": 110.8, "LC-ωPBE-D3(BJ)": 123.2, "CCSD(T)": 134.4, "ωB97M-V in C-PCM": 139.7}, {"member": "F⁻", "note": "Associative.", "ωB97M-V": 109.7, "PBE0-D3(BJ)": 108.2, "r²SCAN-D4": 97.3, "LC-ωPBE-D3(BJ)": 116.8, "ωB97M-V in C-PCM": 115.3}, {"member": "HF₂⁻", "note": "Associative.", "ωB97M-V": 86.2, "PBE0-D3(BJ)": 87.3, "r²SCAN-D4": 78.9, "LC-ωPBE-D3(BJ)": 93.3, "CCSD(T)": 99.7, "ωB97M-V in C-PCM": 86.4}, {"member": "H₂O₂, as an oxidant", "note": "Oxidation in several steps. Its record lists a doubt.", "ωB97M-V": 149.5, "PBE0-D3(BJ)": 137.7, "LC-ωPBE-D3(BJ)": 169.8, "CCSD(T)": 153.2, "ωB97M-V in C-PCM": 152.1}, {"member": "HO₂⁻, as an oxidant", "note": "Oxidation in several steps.", "ωB97M-V": 87.5, "PBE0-D3(BJ)": 72.7, "r²SCAN-D4": 39.3, "LC-ωPBE-D3(BJ)": 112.2, "CCSD(T)": 73.9, "ωB97M-V in C-PCM": 77.4}]}, {"quantity": "the path's highest free energy above the separate reactants at 25 °C, in kJ/mol", "methods_and_checks": ["Each cluster is a free molecule, whose name gives the bond that breaks after a dash, or as atoms 1 and 2 of its SMILES, and one step's rate isn't a film's etch rate. The functionals' values are def2-TZVPD single points by PySCF 2.15.1, in SMD water unless another continuum is named, on B3LYP-D4's structures, which a learned potential proposed, and with B3LYP-D4's vibrations. Any CCSD(T) is Psi4 1.11's DLPNO, with MP2's correction to the basis limit and ωB97M-V's solvation. The separate reactants are the cluster alone, and the etchant with its waters, each at 1 mol/L but for water, which is pure. Every method's barrier is along the path whose top is the lowest found by ωB97M-V, though it may start from a minimum beside that path, and every method's highest free energy is on that same path, which needn't be the lowest by the other methods. These calculations missed their check against measurements. ωB97M-V's barriers are 13 kJ/mol (17%) off on average for molecules in water, and order 49 of 53 clearly different pairs rightly, but its differences are about as far off as the measured ones are large. Against films' etch rates it's 27 kJ/mol (30%) off for Si, Ge and their compounds, and 44 (54%) too low for metals' oxides. It orders only 24 of 35 clear pairs of films rightly, and wrongly makes nitride faster than silica in dilute HF, and Ge slower than Si in H₂O₂.", {"for": ["OH⁻"], "about": "Water's own path also runs in such a bath, so a barrier above water's doesn't mean that this etchant slows the step."}, {"for": ["H₂O₂, as an oxidant", "HO₂⁻, as an oxidant"], "about": "In our oxidations by peroxides, ωB97M-V is on average 14 kJ/mol (about 12% of the barrier) above CCSD(T) at 100 highest saddles whose O–O is over 1.7 Å, by up to 49, but on average level with it at 292 shorter ones. So a barrier with a long O–O is probably too high, and its choice between two mechanisms with unlike O–O lengths is unreliable."}, {"for": ["H₂O₂, as an oxidant", "HO₂⁻, as an oxidant"], "about": "The products' complex is the lowest oxidised form that was found, which may lie further steps beyond the last saddle."}], "members": [{"member": "water", "ωB97M-V": 145.8, "PBE0-D3(BJ)": 130.4, "r²SCAN-D4": 119.9, "LC-ωPBE-D3(BJ)": 148.6, "CCSD(T)": 159.7, "ωB97M-V in C-PCM": 151.7}, {"member": "OH⁻", "ωB97M-V": 52.6, "PBE0-D3(BJ)": 50.0, "r²SCAN-D4": 47.4, "LC-ωPBE-D3(BJ)": 58.3, "CCSD(T)": 63.3, "ωB97M-V in C-PCM": 44.5}, {"member": "HF", "ωB97M-V": 114.8, "PBE0-D3(BJ)": 115.5, "r²SCAN-D4": 110.8, "LC-ωPBE-D3(BJ)": 123.2, "CCSD(T)": 134.4, "ωB97M-V in C-PCM": 139.7}, {"member": "F⁻", "ωB97M-V": 109.7, "PBE0-D3(BJ)": 108.2, "r²SCAN-D4": 97.3, "LC-ωPBE-D3(BJ)": 116.8, "ωB97M-V in C-PCM": 115.3}, {"member": "HF₂⁻", "ωB97M-V": 86.2, "PBE0-D3(BJ)": 87.3, "r²SCAN-D4": 78.9, "LC-ωPBE-D3(BJ)": 93.3, "CCSD(T)": 99.7, "ωB97M-V in C-PCM": 86.4}, {"member": "H₂O₂, as an oxidant", "ωB97M-V": 149.5, "PBE0-D3(BJ)": 137.7, "LC-ωPBE-D3(BJ)": 169.8, "CCSD(T)": 153.2, "ωB97M-V in C-PCM": 152.1}, {"member": "HO₂⁻, as an oxidant", "ωB97M-V": 87.5, "PBE0-D3(BJ)": 72.7, "r²SCAN-D4": 39.3, "LC-ωPBE-D3(BJ)": 112.2, "CCSD(T)": 73.9, "ωB97M-V in C-PCM": 77.4}]}, {"quantity": "the free energy of the whole reaction with the neutral reagent, between separate molecules with no explicit water at 25 °C, in kJ/mol", "methods_and_checks": ["Each cluster is a free molecule, whose name gives the bond that breaks after a dash, or as atoms 1 and 2 of its SMILES, and one step's rate isn't a film's etch rate. The functionals' values are def2-TZVPD single points by PySCF 2.15.1, in SMD water unless another continuum is named, on B3LYP-D4's structures, which a learned potential proposed, and with B3LYP-D4's vibrations. Any CCSD(T) is Psi4 1.11's DLPNO, with MP2's correction to the basis limit and ωB97M-V's solvation. The separate reactants are the cluster alone, and the etchant with its waters, each at 1 mol/L but for water, which is pure.", "Against eight measured equilibria, ωB97M-V's net reactions are 28 kJ/mol (109%) too favourable for the four in which HF replaces a borate's OH, and 6 (47%) off on average for the rest.", {"for": ["HF"], "about": "Against the NBS tables (Wagman et al., J. Phys. Chem. Ref. Data 11, Suppl. 2, 1982), ωB97M-V in SMD hydrates a lone HF 14 kJ/mol (43%) too weakly, and a water 4 kJ/mol (16%) too strongly, which by itself makes the side with HF too high."}], "members": [{"member": "water", "ωB97M-V": -41.3, "PBE0-D3(BJ)": -34.7, "r²SCAN-D4": -45.9, "LC-ωPBE-D3(BJ)": -37.4, "CCSD(T)": -39.3, "ωB97M-V in C-PCM": -48.6}, {"member": "HF", "ωB97M-V": -73.3, "PBE0-D3(BJ)": -63.7, "r²SCAN-D4": -78.0, "LC-ωPBE-D3(BJ)": -67.9, "CCSD(T)": -70.8, "ωB97M-V in C-PCM": -77.9}, {"member": "H₂O₂, as an oxidant", "ωB97M-V": -398.8, "PBE0-D3(BJ)": -393.0, "r²SCAN-D4": -395.1, "LC-ωPBE-D3(BJ)": -399.4, "CCSD(T)": -409.6, "ωB97M-V in C-PCM": -396.2}], "agreement": {"margin": 4.0, "all methods": {"on_each_member's_sign": {"agree": 3, "disagree": 0}, "on_each_pair's_order": {"agree": 3, "disagree": 0}}, "PBE0-D3(BJ) against ωB97M-V": {"on_each_member's_sign": {"agree": 3, "disagree": 0}, "on_each_pair's_order": {"agree": 3, "disagree": 0}, "mean_difference": 7.33, "mean_absolute_difference_as_percent_of_the_mean_size": 4.3, "mean_absolute_difference_in_changes_between_members_as_percent_of_their_mean_size": 1.1}, "r²SCAN-D4 against ωB97M-V": {"on_each_member's_sign": {"agree": 3, "disagree": 0}, "on_each_pair's_order": {"agree": 3, "disagree": 0}, "mean_difference": -1.87, "mean_absolute_difference_as_percent_of_the_mean_size": 2.5, "mean_absolute_difference_in_changes_between_members_as_percent_of_their_mean_size": 2.3}, "LC-ωPBE-D3(BJ) against ωB97M-V": {"on_each_member's_sign": {"agree": 3, "disagree": 0}, "on_each_pair's_order": {"agree": 3, "disagree": 0}, "mean_difference": 2.9, "mean_absolute_difference_as_percent_of_the_mean_size": 1.9, "mean_absolute_difference_in_changes_between_members_as_percent_of_their_mean_size": 1.7}, "CCSD(T) against ωB97M-V": {"on_each_member's_sign": {"agree": 3, "disagree": 0}, "on_each_pair's_order": {"agree": 3, "disagree": 0}, "mean_difference": -2.1, "mean_absolute_difference_as_percent_of_the_mean_size": 3.0, "mean_absolute_difference_in_changes_between_members_as_percent_of_their_mean_size": 3.7}, "ωB97M-V in C-PCM against ωB97M-V": {"on_each_member's_sign": {"agree": 3, "disagree": 0}, "on_each_pair's_order": {"agree": 3, "disagree": 0}, "mean_difference": -3.1, "mean_absolute_difference_as_percent_of_the_mean_size": 2.8, "mean_absolute_difference_in_changes_between_members_as_percent_of_their_mean_size": 2.8}}}]}